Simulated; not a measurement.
{"formula": "Rb5TlI6", "space_group": "C2/m", "property": "relaxed structure and formation energy", "method": {"name": "r²SCAN+rVV10", "program": "our DFT code"}, "notes": ["A learned potential took the relaxation's first steps, and DFT finished it. No distortion of lower symmetry was looked for, except any that an order of spins or orbitals brings, so the crystal may be unstable against one.", "The values with spin–orbit coupling rest on a further run, with no atom moved. All the others leave it out. In our tests on six compounds, our DFT code and VASP differed by 0.01 eV per atom on average in the coupling's effect on the formation energy.", "The hull is built from a list of measured and predicted phases of these elements, in the same method. Most of those were relaxed by a learned potential and then loosely by DFT, which in a few left the potential's cell as it was.", "Without spin–orbit coupling, which lowers free atoms of Tl, Pb, Bi and Po, the cohesive energy is too high.", "A label such as Rb1 counts that element's sites, in the structure's order.", "The formation energy is relative to bcc Rb, hcp Tl and solid I₂.", "Our list of phases has no other structure of this formula, so none was compared.", "Without spin–orbit coupling, the gap in r²SCAN+rVV10 of a halide of Tl or Pb is typically about 10% too narrow.", "With spin–orbit coupling a gap in r²SCAN+rVV10 is usually too narrow, so it needn't be nearer the real one than the gap without."], "values": {"formation_energy_eV_per_atom": -1.54, "energy_above_hull_meV_per_atom": 6, "cohesive_energy_eV_per_atom": 2.81, "band_gap_eV": 4.3, "gap_is_direct": true, "least_direct_gap_eV": 4.3, "density_g_per_cm3": 4.06, "volume_Å3_per_atom": 47.5, "magnetic_order": "none", "formation_energy_with_spin_orbit_eV_per_atom": -1.514, "band_gap_with_spin_orbit_eV": 3.8, "least_direct_gap_with_spin_orbit_eV": 3.81, "dimensions_of_bonding": 3, "is_polar": false, "nearest_neighbours_Å": {"Tl–I": 3.55, "Rb–I": 3.62}, "neighbours": {"Rb1": "6 I (4 at 3.62 and 2 at 3.69 Å) [RbI₆ octahedron]", "Rb2": "6 I (2 at 3.62, 2 at 3.63 and 2 at 3.68 Å) [RbI₆ octahedron]", "Rb3": "6 I at 3.63 Å [RbI₆ octahedron]", "Tl": "6 I at 3.55 Å [TlI₆ octahedron]", "I1": "1 Tl at 3.55 Å and 5 Rb (4 at 3.63 and 1 at 3.69 Å)", "I2": "1 Tl at 3.55 Å and 5 Rb (2 at 3.62, 2 at 3.63 and 1 at 3.68 Å)"}, "lowest_mixture_of_other_formulas": [{"formula": "RbI", "space_group": "Fm-3m", "share_of_atoms": 0.833, "formation_energy_eV_per_atom": -1.71, "structure_is_from": "the Materials Project"}, {"formula": "TlI", "space_group": "Cmcm", "share_of_atoms": 0.167, "formation_energy_eV_per_atom": -0.724, "structure_is_from": "the Materials Project"}], "energy_above_that_mixture_meV_per_atom": 6}, "structure": {"cell": {"a": 8.87, "b": 15.367, "c": 8.872, "beta": 109.48}, "sites": [["Rb", "2a", 0, 0, 0], ["Rb", "4g", 0, 0.3317, 0], ["Rb", "4h", 0, 0.1662, 0.5], ["Tl", "2d", 0, 0.5, 0.5], ["I", "4i", 0.2563, 0, 0.7465], ["I", "8j", 0.2448, 0.3368, 0.7454]], "relaxed_in": "r²SCAN+rVV10", "before_relaxation": {"source": "a calculated one from the Alexandria database", "space_group": "C2/m", "cell": {"a": 9.089, "b": 15.739, "c": 9.085, "beta": 109.5}, "sites": [["Rb", "2a", 0, 0, 0], ["Rb", "4g", 0, 0.333, 0], ["Rb", "4h", 0, 0.1669, 0.5], ["Tl", "2d", 0, 0.5, 0.5], ["I", "4i", 0.2557, 0, 0.7446], ["I", "8j", 0.2452, 0.337, 0.7463]]}}, "notes_on_the_results": {"notes": ["The relaxed crystal is itself among the listed phases, one from Alexandria.", "No moments survive from a start with parallel spins.", "The band gap is direct, at the zone-boundary point k = (0, 0, 0.5). Here k is in the reciprocal axes of the conventional cell."], "on_the_method": {"known_error": "On compounds with a large volume per atom in our tests, it missed measured formation enthalpies by 0.06 eV per atom and volumes by 1.7% on average. Its competing phases and elements may have used any of our builds. Put on one zero, their energies agreed within 0.13 meV per atom in nine of ten, but about one magnetic run in fifty ended in another state."}}, "run_times": {"relaxation_and_ground_state": ["The learned potential PET-MAD, first guess at the structure, which DFT may not use (12 atoms): 14 s on 4 vCPUs (AMD EPYC).", "Our DFT code, r²SCAN+rVV10 single point (12 atoms, 3×3×3 k-mesh, spin-polarised): 8 s on 16 vCPUs (AMD EPYC).", "Our DFT code, r²SCAN+rVV10 single point (12 atoms, 18 k-points): 17 s on 4 vCPUs (Intel Xeon).", "Our DFT code, r²SCAN+rVV10 relaxation, 2 runs (12 atoms): 9 s (80 k-points, 2 steps) and 27 s (3×3×3 k-mesh, 5 steps) on 16 vCPUs.", "Our DFT code, r²SCAN+rVV10 single point with band energies, 2 runs (12 atoms, 3×3×3 k-mesh): 7 s (bands at 23 k-points) and 22 s (bands at 49 k-points) on 16 vCPUs.", "Our DFT code, r²SCAN+rVV10+SOC single point with band energies, 2 runs (12 atoms, 18 k-points): 10 s (bands at 11 k-points) and 15 s (with a search for the band edges over many further k-points) on 16 vCPUs (AMD EPYC).", "Together these used 28 vCPU-minutes."]}}